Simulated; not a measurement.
{"formula": "Hf4SnAsN2", "space_group": "P-6m2", "property": "optical response and colour of a metal", "method": {"name": "r²SCAN", "program": "dft", "known_error": "In our tests on 21 metals, its reflectance near 633 nm missed the measured one by 4 percentage points in the median, but by 19 to 28 in copper, TiN and AuAl₂, and in an earlier test by 38 in VN."}, "notes": ["The spectrum is that of independent particles, without local fields or spin–orbit coupling. The free electrons' damping isn't calculated, but taken as 0.1 eV. The transitions between bands are smeared by 0.1 eV, and their lifetimes, which would smooth peaks and dips, are left out.", "A reflectance is a flat surface's at normal incidence, and the colour is that of its mirror reflection in daylight. They and ε are means over polarisations. The film is free-standing and has that mean ε, and the sunlight is AM1.5G. The sphere is far smaller than the wavelength, and a value for a range is a mean over photon energy.", "The lowest plasmon is taken as the first energy at which ε₁ rises through zero with an ε₂ under 2, or under 5 if that zero is sharp. The strongest peak of energy loss can lie far higher. Over 8 eV ε₁ often grazes zero, so the plasmon can be many eV wide, and another zero could have counted. Its energy hasn't been tested against measurement."], "structure": {"cell": {"a": 3.347, "c": 13.174}, "sites": [["Hf", "2g", 0, 0, 0.3584], ["Hf", "2h", "1/3", "2/3", 0.1758], ["Sn", "1a", 0, 0, 0], ["As", "1d", "1/3", "2/3", 0.5], ["N", "2i", "2/3", "1/3", 0.2669]], "relaxed_in": "r²SCAN", "starting_structure": "a calculated one from the Open Quantum Materials Database"}, "values": {"unscreened_plasma_energy_of_free_electrons_eV": 4.67, "least_unscreened_plasma_energy_over_polarisations_eV": 2.9, "polarisation_of_plasmon_and_onset": "across c", "lowest_plasmon_eV": 16.96, "interband_onset_eV": null, "reflectance_percent": {"450 nm": 51, "550 nm": 56, "633 nm": 56, "650 nm": 55}, "permittivity_at_633_nm": {"ε1": 0.37, "ε2": 21}, "interband_ε2": {"0.5 eV": 52, "0.75 eV": 44, "1 eV": 28, "1.25 eV": 23, "1.5 eV": 26, "2 eV": 21, "3 eV": 15, "5 eV": 8.9}, "colour_CIELAB": {"L*": 80, "a*": -2, "b*": 3, "C*": 4}, "sunlight_absorbed_by_an_opaque_piece_percent": 41, "daylight_through_a_10_nm_film_percent": 22, "width_of_hyperbolic_range_eV": 0.0, "absorption_of_a_small_sphere_in_water_um2_per_um3": {"400 to 700 nm": 15, "700 to 1350 nm": 5.4}, "mean_interband_ε2_from_800_to_2500_nm": 33}, "ground_state": {"method": "r²SCAN", "program": "dft", "energy_above_hull_meV_per_atom": 118, "magnetic_order": "none"}, "notes_on_the_results": {"notes": ["The free electrons' plasma energy is 4.67 eV (5.3 across c and 2.9 along c). The plasmon is given for light polarised across c, where the crystal conducts best. That polarisation's ε₁ first rises through zero at 4.63 eV, but with an ε₂ of 6.3 that is too damped to count as a plasmon. The lowest zero that is sharp, or has little loss, is the plasmon at 16.96 eV.", "Up to 8 eV, the mean ε₂ of the transitions between bands has a local peak of 7.5 at 7.6 eV. For light polarised across c, the ε₂ of the transitions between bands is already over 1 at 0.3 eV, the lowest energy that is looked at, so no onset is given. A clear window, in which it stays under 1 just above the plasmon, is looked for only where the plasmon lies under 5 eV.", "At 633 nm, by axis, ε is −4.0 + 22i across c and 9.2 + 20i along c. Depending on the polarisation, it reflects 59% across c and 49% along c, a contrast of 10 points.", "The absorption of a small sphere of it in water has no strong, clear peak between 0.5 and 5 eV, but rises to 51 μm² per μm³ by 5 eV. The sphere's plasmon needs ε₁ near −3.5 and a small ε₂.", "From 5.73 eV to 7.26 eV, ε₁ is negative for one polarisation and positive for another, and that is the widest of several such stretches. But to count as hyperbolic it has to be larger in size than ε₂ in both, and no such range is 0.05 eV wide. Within that stretch it comes nearest at 6.96 eV, where ε is 1.7 + 5.7i across c and −1.7 + 5.7i along c."]}, "run_times": {"this_property": ["r²SCAN single point with independent-particle optics (8 atoms, 676 k-points, 132 bands, k·p interpolation between the k-points): 2.2 min on 4 vCPUs (Intel Xeon)."]}}